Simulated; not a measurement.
{"formula": "Fe6Si5", "space_group": "C2/m", "property": "Bader charges", "method": {"name": "r²SCAN, with Bader's analysis of the density", "program": "our DFT code", "known_error": "In our tests on over 100 crystals, our DFT code's and VASP's mean charges of an element differed by 0.01 e in the median, and by about 0.3 e at most, in perchlorates, where our DFT code's match a calculation with all the electrons."}, "notes": ["Sites are numbered by element in the order of the structure's list, and are given only where an element's atoms differ by 0.05 e or more.", "A Bader charge is not an oxidation state: in a salt it's usually smaller, and in an alloy it also counts how the atoms share the space.", "Our own script averages the atoms' charges, and gives any maximum of the density on a bond between two like atoms of a non-metal or metalloid to those atoms.", "Electrons between the atoms, as in an electride, count as an atom's unless the density has a maximum there.", "The remaining notes are on the crystal's structure and ground state.", "r²SCAN puts the magnetic metals Cr, Fe and Co too low in energy beside many of their compounds, so one that has been made can seem unstable, most of all where that element is among its competing phases.", "r²SCAN can give a metal moments that are too large, or that the real one lacks, and can choose the wrong order."], "values": {"mean_charges_e": {"Fe": -0.05, "Si": 0.06}, "charges_of_unlike_sites_e": {"Fe1": -0.13, "Fe2": -0.13, "Fe3": -0.21, "Fe4": -0.03, "Fe5": 0.09, "Si1": 0.09, "Si2": -0.03, "Si3": 0.1, "Si4": 0.08}, "mean_basin_volumes_Å3": {"Fe": 10.8, "Si": 12.7}}, "structure": {"cell": {"a": 9.455, "b": 7.615, "c": 7.555, "beta": 109.43}, "sites": [["Fe", "4e", 0.25, 0.25, 0], ["Fe", "4g", 0, 0.2492, 0], ["Fe", "4i", 0.0728, 0, 0.774], ["Fe", "4i", 0.3761, 0, 0.4857], ["Fe", "8j", 0.2078, 0.2552, 0.3239], ["Si", "4i", 0.1325, 0, 0.4986], ["Si", "4i", 0.1593, 0, 0.1235], ["Si", "4i", 0.3517, 0, 0.9019], ["Si", "8j", 0.0509, 0.3053, 0.7136]], "relaxed_in": "r²SCAN", "starting_structure": "a guess, made by putting other elements into another crystal's structure, and relaxing or resizing it with learned potentials"}, "ground_state": {"method": "r²SCAN", "program": "our DFT code", "energy_above_hull_meV_per_atom": 77, "magnetic_order": "ferromagnetic"}, "run_times": {"this_property": ["Our DFT code, r²SCAN single point with Bader charges (22 atoms, 384 k-points, spin-polarised): 2.4 min on 16 vCPUs (AMD EPYC)."]}}